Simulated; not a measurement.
{"formula": "WNiSi", "space_group": "Pnma", "property": "relaxed structure and formation energy", "method": {"name": "r²SCAN", "program": "our DFT code", "known_error": "On alloys and other crystals with few anions or none in our tests, it missed measured formation enthalpies by 0.05 eV per atom and volumes by 1.5% on average. Its competing phases and elements may have used any of our builds. Put on one zero, their energies agreed within 0.13 meV per atom in nine of ten, but about one magnetic run in fifty ended in another state."}, "notes": ["A learned potential took the relaxation's first steps, and DFT finished it. No distortion of lower symmetry was looked for, except any that an order of spins or orbitals brings, so the crystal may be unstable against one.", "The values with spin–orbit coupling rest on a further run, with no atom moved. All the others leave it out. In our tests on six compounds, our DFT code and VASP differed by 0.01 eV per atom on average in the coupling's effect on the formation energy.", "The hull is built from a list of measured and predicted phases of these elements, in the same method. Most of those were relaxed by a learned potential and then loosely by DFT, which in a few left the potential's cell as it was.", "In our tests the cohesive energies of 22 transition metals missed by 0.4 eV per atom on average, and a compound carries its elements' errors in proportion.", "The states at the Fermi level are averaged over about 0.1 eV.", "The formation energy is relative to bcc W, ferromagnetic fcc Ni and diamond Si."], "values": {"formation_energy_eV_per_atom": -0.354, "energy_above_hull_meV_per_atom": 67, "cohesive_energy_eV_per_atom": 6.12, "band_gap_eV": 0.0, "states_at_fermi_level_per_eV_per_atom": 0.31, "unenhanced_sommerfeld_coefficient_mJ_per_K2_per_mol_of_atoms": 0.72, "density_g_per_cm3": 11.95, "volume_Å3_per_atom": 12.53, "magnetic_order": "none", "formation_energy_with_spin_orbit_eV_per_atom": -0.343, "band_gap_with_spin_orbit_eV": 0.0, "states_at_fermi_level_with_spin_orbit_per_eV_per_atom": 0.23, "dimensions_of_bonding": 3, "is_polar": false, "nearest_neighbours_Å": {"Ni–Si": 2.26, "W–Si": 2.56}, "neighbours": {"W": "5 Si (1 at 2.56, 2 at 2.58 and 2 at 2.61 Å), 6 Ni at 2.73 to 2.92 Å and 4 W (2 at 2.95 and 2 at 3.22 Å)", "Ni": "4 Si (2 at 2.26, 1 at 2.27 and 1 at 2.29 Å), 6 W at 2.73 to 2.92 Å and 2 Ni at 2.78 Å [distorted cuboctahedron]", "Si": "4 Ni (2 at 2.26, 1 at 2.27 and 1 at 2.29 Å) and 5 W (1 at 2.56, 2 at 2.58 and 2 at 2.61 Å)"}, "shortest_distances_of_other_pairs_Å": {"Si–Si": 3.51}, "lowest_mixture_of_other_formulas": [{"formula": "Ni2Si", "space_group": "Pnma", "share_of_atoms": 0.5, "formation_energy_eV_per_atom": -0.529, "structure_is_from": "the Materials Project"}, {"formula": "W2Si", "space_group": "Fddd", "share_of_atoms": 0.5, "formation_energy_eV_per_atom": -0.158, "structure_is_from": "OQMD"}], "energy_above_that_mixture_meV_per_atom": -11}, "structure": {"cell": {"a": 6.023, "b": 3.59, "c": 6.954}, "sites": [["W", "4c", 0.0185, 0.25, 0.1672], ["Ni", "4c", 0.1566, 0.25, 0.5698], ["Si", "4c", 0.2844, 0.25, 0.8793]], "relaxed_in": "r²SCAN", "before_relaxation": {"source": "a calculated one from the Open Quantum Materials Database", "space_group": "Pnma", "cell": {"a": 6.039, "b": 3.633, "c": 6.998}, "sites": [["W", "4c", 0.0188, 0.25, 0.1685], ["Ni", "4c", 0.1563, 0.25, 0.5697], ["Si", "4c", 0.2824, 0.25, 0.8798]]}}, "notes_on_the_results": {"notes": ["The crystal lies 67 meV per atom above another structure of this formula, one from our own calculations in space group Cmcm. That structure has a formation energy of −0.421 eV per atom and 12.1 Å³ per atom, and is listed with 12 atoms in its primitive cell. On its own mesh of k-points, that structure's gap is zero in r²SCAN.", "The relaxed crystal is itself among the listed phases, one from OQMD.", "No lower state came from starting with parallel or opposed spins."]}, "run_times": {"relaxation_and_ground_state": ["The learned potential PET-OMat, first guess at the structure, which DFT may not use (12 atoms): 8 s on 4 vCPUs (AMD EPYC).", "Our DFT code, r²SCAN single point, 9 runs: from 7 s (12 atoms, 60 k-points, spin-polarised) to 81 s (24 atoms, 120 k-points, spin-polarised, light settings) on 4 vCPUs, summing to 4.1 min.", "Our DFT code, r²SCAN single point (12 atoms, 224 k-points, spin-polarised, light settings): 3 s on one H100 GPU.", "Our DFT code, r²SCAN single point, 2 runs (12 atoms): 7 s (224 k-points, light settings) and 10 s (588 k-points) on 16 vCPUs (AMD EPYC).", "Our DFT code, r²SCAN relaxation (12 atoms, 240 k-points, 7 steps): 55 s on 4 vCPUs (Intel Xeon Platinum 8175M).", "Our DFT code, r²SCAN single point with band energies (12 atoms, 320 k-points, bands at 256 k-points): 30 s on 4 vCPUs (Intel Xeon Platinum 8488C).", "Our DFT code, r²SCAN single point with density of states (12 atoms, 128 k-points, 1,024-point k-mesh for the density of states): 13 s on 4 vCPUs (AMD EPYC 9R45).", "Our DFT code, r²SCAN+SOC single point with density of states (12 atoms, 128 k-points, 1,024-point k-mesh for the density of states): 3 s on one H100 GPU.", "Together these used 28 vCPU-minutes and 6 s of an H100."]}}